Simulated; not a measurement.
{"formula": "CaCu4Al8", "space_group": "I4/mmm", "property": "surface energy and work function", "of": {"face": "(1 0 1)", "terminations": ["Al, with Cu2Al2 at 0.67 Å beneath it as cut", "Al, with CaCu2Al2 at 1.23 Å beneath it as cut"]}, "method": {"name": "r²SCAN on a slab", "program": "dft", "known_error": "In our r²SCAN tests, work functions were 0.2 eV too low on average and up to 0.7 (37 faces of 16 crystals), and five elements' mean surface energies within 21% of measurement; compounds' are untested."}, "notes": ["The surface stress is rough: in our test on one face of a metal, it went from 0.8 to 1.9 N/m with the mesh and the thickness.", "The cut breaks 22.5 Al–Al (2.74 to 3.17 Å), 18.0 Cu–Al (2.55 to 2.68 Å), 11.2 Ca–Al (3.06 to 3.20 Å), 4.5 Ca–Cu (3.35 Å) and 4.5 Cu–Cu (2.55 Å) bonds per nm², for the two new faces together.", "The slab's two sides differ, so its energy and stress are their means, and any pair of numbers is in the order of the terminations.", "The slab is bare and stoichiometric. A learned potential (PET-OMat) chose its cut and starting positions, from which r²SCAN relaxed it, with its middle held. A reconstruction may have been missed, and no other thickness was tried."], "structure": {"cell": {"a": 8.775, "c": 5.097}, "sites": [["Ca", "2a", 0, 0, 0], ["Cu", "8f", 0.25, 0.25, 0.25], ["Al", "8i", 0.3482, 0, 0], ["Al", "8j", 0.2794, 0.5, 0]], "relaxed_in": "r²SCAN", "starting_structure": "a calculated one from the Materials Project", "slab": {"atoms": 39, "thickness_A": 13.2, "surface_cell": {"a": 6.71, "b": 6.71, "gamma": 81.7}}}, "values": {"mean_surface_energy_J_per_m2": 1.22, "work_function_eV": [4.4, 4.03], "mean_tensile_surface_stress_averaged_over_directions_N_per_m": 1.6, "outer_atoms_move_out_from_slab_middle_A": [{"Al": -0.23}, {"Al": -0.1}]}, "ground_state": {"method": "r²SCAN", "program": "dft", "energy_above_hull_meV_per_atom": 0, "magnetic_order": "none"}, "notes_on_the_results": {"notes": ["Another cut of this face gives 1.26 J/m², as the mean of its two sides."]}, "run_times": {"this_property": ["The learned potential PET-OMat, first guess at the structure, which DFT may not use (13 atoms): 8 s on 4 vCPUs (AMD EPYC).", "The learned potential PET-OMat, screening and relaxations of candidate slabs, 3 runs (at most 112 atoms): from 50 s (1 face) to 3.4 min (12 faces) on 16 vCPUs (AMD EPYC), summing to 5.4 min.", "r²SCAN relaxation in a fixed cell, 2 runs (cell with vacuum, 4 steps): 64 s (39 atoms, 40 k-points) and 3.4 min (26 atoms, 64 k-points) on 4 vCPUs.", "r²SCAN relaxation in a fixed cell (39 atoms, 36 k-points, cell with vacuum, 5 steps): 45 s on 16 vCPUs (AMD EPYC).", "r²SCAN single point, 6 runs: from 73 s (13 atoms, 11×11×11 k-mesh) to 4.4 min (39 atoms, 77 k-points, cell with vacuum) on 4 vCPUs (Intel Xeon), summing to 15 min.", "r²SCAN relaxation in a fixed cell, 2 runs (cell with vacuum): 70 s (52 atoms, 24 k-points, 4 steps) and 3.5 min (78 atoms, 18 k-points, 5 steps) on 16 vCPUs (Intel Xeon).", "r²SCAN single point, 4 runs: from 23 s (26 atoms, 605 k-points) to 2.4 min (78 atoms, 45 k-points, cell with vacuum) on 16 vCPUs, summing to 5.6 min.", "Together these used 5.7 vCPU-hours.", "These runs were for 5 cuts of its faces together."]}}